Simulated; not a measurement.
{"formula": "Rb8O3I2", "space_group": "C2/m", "property": "orbital make-up of the electronic states", "method": {"name": "r²SCAN+rVV10, with Löwdin's projections of the states", "program": "our DFT code", "known_error": "In our tests on 61 crystals, our DFT code and VASP agreed within 0.05 eV on a centre and 1 point on a share nine times in ten, but another choice of orbitals often changes a share by 10 to 60% of itself, and typically moves a centre by 0.1 eV, or by 0.3 for an early metal's d and 0.7 for a metal's p."}, "notes": ["Our DFT code projects the states on free atoms' orbitals, made orthogonal by Löwdin's method, and our own script averages over energy, so counts and shares are approximate.", "A shell's centre is the mean energy of the middle 80% of its filled states, over all its element's atoms, and its marks are the means around their 10% and 90% points. Its count includes its share of the bonds, so a formally empty shell has one too.", "What a shell has below the lowest energy that is counted, as in the 2s bands of N, O and F, is left out, so its count can be short.", "Energies are from the valence-band top, and states are counted down to −12 eV, or −17 for Rb 4p. A shell may have gaps between its marks, so its centre is a mean and needn't be a level. Weight in a distant band can pull a mark far out, and the centre too.", "The shares of the highest filled and the lowest empty state are means over any states that are degenerate with them. Those within 0.3 eV can differ, since a flatter band nearby can outweigh that state.", "These states are calculated without spin–orbit coupling, which would split I 5p and Rb 4p."], "caution": "Some of these results are doubtful; see the notes after them.", "structure": {"cell": {"a": 17.062, "b": 8.457, "c": 7.248, "beta": 107.71}, "sites": [["Rb", "4i", 0.086, 0, 0.3938], ["Rb", "4i", 0.3945, 0, 0.492], ["Rb", "8j", 0.0875, 0.2152, 0.8768], ["O", "2a", 0, 0, 0], ["O", "4h", 0, 0.2584, 0.5], ["I", "4i", 0.271, 0, 0.8276]], "relaxed_in": "r²SCAN+rVV10", "starting_structure": "a calculated one from the Alexandria database"}, "values": {"filled_shells": {"Rb 4p": {"electrons_per_atom": 6.0, "centre_eV": -11.16, "lower_mark_eV": -11.7, "upper_mark_eV": -10.8}, "O 2p": {"electrons_per_atom": 5.4, "centre_eV": -0.28, "lower_mark_eV": -0.5, "upper_mark_eV": -0.1}, "I 5p": {"electrons_per_atom": 5.7, "centre_eV": -3.25, "lower_mark_eV": -3.4, "upper_mark_eV": -3.0}}, "shares_within_0.3_eV_of_the_valence_band_top_percent": {"O 2p": 91, "the rest": 9}, "shares_within_0.3_eV_of_the_conduction_band_bottom_percent": {"O 2p": 3, "I 5p": 1, "the rest": 96}, "shares_of_the_highest_filled_state_percent": {"O 2p": 93, "the rest": 7}, "shares_of_the_lowest_empty_state_percent": {"the rest": 100}}, "ground_state": {"method": "r²SCAN+rVV10", "program": "our DFT code", "energy_above_hull_meV_per_atom": 54, "magnetic_order": "none"}, "notes_on_the_results": {"notes": ["The highest energy at which Rb 4p holds most of the states is −10.66 eV, and the next band begins 7.20 eV above that.", "The rest of the states lies in shells that aren't named, such as most elements' outer s, or in no orbital, as between the atoms. At the conduction-band bottom it is so large that the named shells are a poor description. Most metals' empty p shells aren't projected on, so their neighbours' counts and shares take in part of that weight.", "The remaining notes are on the crystal's structure and ground state.", "At its size, the gap in r²SCAN+rVV10 is typically 20 to 40% too narrow, by our tests, and can be under half the real one."]}, "run_times": {"this_property": ["Our DFT code, r²SCAN+rVV10 single point with density of states (13 atoms, 4×4×4 k-mesh, 8×8×8 k-mesh for the density of states): 76 s on 16 vCPUs (Intel Xeon)."]}}